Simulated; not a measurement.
{"formula": "SrCa2Mg2In2", "space_group": "R-3m", "property": "Bader charges", "method": {"name": "r²SCAN, with Bader's analysis of the density", "program": "our DFT code", "known_error": "In our tests on over 100 crystals, our DFT code's and VASP's mean charges of an element differed by 0.01 e in the median, and by about 0.3 e at most, in perchlorates, where our DFT code's match a calculation with all the electrons."}, "notes": ["A Bader charge is not an oxidation state: in a salt it's usually smaller, and in an alloy it also counts how the atoms share the space.", "Our own script averages the atoms' charges, and gives any maximum of the density on a bond between two like atoms of a non-metal or metalloid to those atoms.", "Electrons between the atoms, as in an electride, count as an atom's unless the density has a maximum there."], "structure": {"cell": {"a": 5.096, "c": 29.238}, "sites": [["Sr", "3a", 0, 0, 0], ["Ca", "6c", 0, 0, 0.1307], ["Mg", "6c", 0, 0, 0.4076], ["In", "6c", 0, 0, 0.2519]], "relaxed_in": "r²SCAN", "starting_structure": "a calculated one from the Alexandria database"}, "values": {"mean_charges_e": {"Sr": 1.33, "Ca": 1.26, "Mg": 1.1, "In": -3.02}, "mean_basin_volumes_Å3": {"Sr": 23.7, "Ca": 18.0, "Mg": 14.3, "In": 65.5}}, "ground_state": {"method": "r²SCAN", "program": "our DFT code", "energy_above_hull_meV_per_atom": 30, "magnetic_order": "none"}, "run_times": {"this_property": ["Our DFT code, r²SCAN single point with Bader charges (7 atoms, 400 k-points): 18 s on 4 vCPUs (AMD EPYC)."]}}